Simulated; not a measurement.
{"formula": "CaSnO3", "space_group": "Pnma", "property": "Seebeck coefficient against doping and temperature", "of": {"carriers": "electrons"}, "method": {"name": "Boltzmann equation at a constant relaxation time, on HSE06's bands with spin–orbit coupling, as our own script fitted them to its levels and r²SCAN's", "program": "The DFT code and BoltzTraP2 26.3.1", "known_error": "In our only tests with gaps over 1 eV in r²SCAN, on three oxides and TiCoSb, whose gaps reach 2.2 eV, it fell short of all 14 measured coefficients, typically by a third."}, "notes": ["BoltzTraP2 interpolated the bands from 145 k-points that symmetry leaves distinct, and misses further points near the edges by about 3 meV.", "Each mass is that of one parabolic band with as many electrons and the same conductivity or Seebeck coefficient.", "The values without an axis are for grains of all orientations side by side.", "While one sign of carrier conducts, the coefficient depends on how the relaxation time changes with energy, and not on its length. The second set of values has scattering in proportion to the density of states, which in doped crystals missed measurements by more, nearly always falling short, and sometimes had the wrong sign.", "The highest power factor is sought among the dopings of 10¹⁷ to 10²¹ per cm³ that give the coefficient the carriers' own sign, and leave the Fermi level within 0.5 eV of the gap.", "Doping only moves the Fermi level in the static crystal's bands, which is crude at 10²¹ per cm³. Phonon drag and polarons are left out, and whether the crystal can be so doped or so heated isn't calculated.", "The remaining notes are on the crystal's structure and ground state.", "The gap in r²SCAN is typically 20 to 30% too narrow, by our tests."], "caution": "Some of these results are doubtful; see the notes after them.", "values": {"net_doping_per_cm3": [1e+18, 1e+19, 1e+20, 1e+21], "seebeck_coefficient_microvolt_per_K": {"300 K": [-372, -185, -55, null], "600 K": [-462, -268, -103, null], "900 K": [-516, -320, -141, null]}, "seebeck_coefficient_with_scattering_by_density_of_states_microvolt_per_K": {"300 K": [-324, -144, -34, null], "600 K": [-414, -222, -69, null], "900 K": [-466, -271, -101, null]}, "seebeck_coefficient_by_axis_microvolt_per_K": {"a": {"300 K": [-372, -185, -55, null], "600 K": [-462, -268, -103, null], "900 K": [-516, -320, -141, null]}, "b": {"300 K": [-372, -184, -55, null], "600 K": [-462, -268, -102, null], "900 K": [-515, -319, -141, null]}, "c": {"300 K": [-372, -185, -55, null], "600 K": [-462, -268, -103, null], "900 K": [-516, -320, -142, null]}}, "conductivity_over_relaxation_time_1e18_per_ohm_m_s": {"300 K": [0.071, 0.71, 6.7, null], "600 K": [0.07, 0.69, 6.7, null], "900 K": [0.068, 0.68, 6.5, null]}, "conductivity_over_relaxation_time_by_axis_1e18_per_ohm_m_s": {"a": {"300 K": [0.077, 0.77, 7.3, null], "600 K": [0.075, 0.75, 7.2, null], "900 K": [0.073, 0.73, 7.1, null]}, "b": {"300 K": [0.07, 0.69, 6.6, null], "600 K": [0.068, 0.68, 6.5, null], "900 K": [0.066, 0.66, 6.4, null]}, "c": {"300 K": [0.067, 0.67, 6.3, null], "600 K": [0.065, 0.65, 6.3, null], "900 K": [0.064, 0.64, 6.2, null]}}, "fermi_level_above_the_conduction_band_bottom_eV": {"300 K": [-0.04, 0.03, 0.19, null], "600 K": [-0.15, -0.02, 0.18, null], "900 K": [-0.27, -0.08, 0.16, null]}, "conductivity_mass_in_electron_masses": {"300 K": [0.39, 0.4, 0.42, null], "600 K": [0.41, 0.41, 0.42, null], "900 K": [0.42, 0.42, 0.43, null]}, "seebeck_mass_in_electron_masses": {"300 K": [0.39, 0.39, 0.4, null], "600 K": [0.39, 0.39, 0.4, null], "900 K": [0.4, 0.4, 0.4, null]}, "highest_power_factor_over_relaxation_time_1e10_W_per_m_K2_s": {"300 K": 2.6, "600 K": 7.2, "900 K": 13}, "doping_at_that_power_factor_per_cm3": {"300 K": 2e+19, "600 K": 6e+19, "900 K": 1e+20}, "seebeck_coefficient_at_that_power_factor_microvolt_per_K": {"300 K": -131, "600 K": -130, "900 K": -134}, "gap_of_these_bands_eV": 4.19}, "structure": {"cell": {"a": 5.684, "b": 7.894, "c": 5.513}, "sites": [["Ca", "4c", 0.0533, 0.25, 0.4859], ["Sn", "4a", 0, 0, 0], ["O", "4c", 0.4615, 0.25, 0.6034], ["O", "8d", 0.2012, 0.5542, 0.6978]], "relaxed_in": "r²SCAN", "starting_structure": "a measured one from the Crystallography Open Database"}, "ground_state": {"method": "r²SCAN", "program": "dft", "energy_above_hull_meV_per_atom": 0, "magnetic_order": "none"}, "notes_on_the_results": {"notes": ["The bands are r²SCAN's, corrected by a fit to HSE06's own levels at 50 k-points. Near the edges the fit misses a point that is left out of it by about 12 meV, on average.", "The bands have a gap of 4.19 eV, against a gap of 3.25 eV in r²SCAN with spin–orbit coupling.", "Within 0.3 eV of their bottom, the conduction bands have minima at Γ (one valley). Near the valence band's top the fit misses one of HSE06's own levels by 47 meV.", "A null Seebeck coefficient at one doping is where the Fermi level would lie over 0.5 eV beyond the gap, which wasn't calculated."]}, "run_times": {"this_property": ["r²SCAN+SOC single point with band energies, 6 runs (20 atoms, 36 k-points): from 23 s (bands at 5 k-points) to 2.4 min (bands at 60 k-points) on 16 vCPUs, summing to 9.1 min.", "Gaussian-process model of a hybrid's correction to the bands, 4 runs: 1 to 3 s each on 4 vCPUs (Intel Xeon), summing to 8 s.", "HSE06+SOC single point with band energies, 6 runs (20 atoms, 3×3×3 k-mesh, light settings): from 2.7 min (bands at 6 k-points) to 6.7 min (bands at 9 k-points) on 32 vCPUs (AMD EPYC), summing to 24 min.", "BoltzTraP2, band interpolation and Boltzmann transport (20 atoms, 19 bands, 145 irreducible k-points): 7 s on 4 vCPUs (Intel Xeon).", "BoltzTraP2, band interpolation and search for valleys (20 atoms, 19 bands, 145 irreducible k-points): 3 s on 4 vCPUs (Intel Xeon).", "Together these used 15 vCPU-hours."]}}